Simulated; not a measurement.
{"formula": "Bi2Te3", "space_group": "R-3m", "property": "a dopant's or impurity's charge states, levels and formation energy", "of": {"defect": "interstitial Na"}, "series": ["Guests between the atoms in Bi2Te3 (R-3m)", "Na between the atoms in different crystals"], "results": {"r²SCAN+rVV10": {"method": {"name": "r²SCAN+rVV10 supercell at one k-point, searched from several starting structures in PBEsol, corrected for its size, and set against HSE06's band edges, with the energies of the states that are stable or nearly so from a larger supercell of 95 atoms at four k-points", "program": "VASP 6.6.1 for the supercells and the alignment of the band edges, and our DFT code for the host's permittivities, gap in HSE06 and competing phases, with our own scripts for the search, the relaxations and the size correction", "known_error": "As it's run here, against 10 measured levels of interstitials (all in Si or Ge), this method was 0.08 eV off on average, or 7% of the gap (18% at worst), where guessing mid-gap is 27% off. Any that it didn't find in the gap (2) count as at its edge. That passed our mark. For impurities of all sorts it missed our pass mark in Ge, since it lacked over a fifth of the levels and it often mistook the change from one guest to another: 29 levels were 24% of the gap off on average, and mostly too high. The tests of the method as it's run here weren't blind: the calculation, and our rules for which values count, were refined after results on those cases had been seen, though nothing was fitted to them. Formation energies were checked only for 8 interstitial 3d metals in Si, and were 0.43 eV (16%) from measured ones on average, and mostly too low.", "formation_energies": "They are VASP's, all raised by 0.01 eV, which is our DFT code's difference from it on single points at a charge of +1, each with its own elements. That is because VASP's PAW files here are lighter."}, "values": {"host_band_gap_in_HSE06_eV": 0.84, "stable_charges": [1, 0], "transition_levels": [{"charges": "+1/0", "rests_on": "a hydrogen-like model with r²SCAN's band mass", "above_valence_band_eV": 0.84, "below_conduction_band_eV": 0.0, "kind": "shallow donor"}], "formation_energy_with_fermi_level_at_valence_band_top_eV": {"+1": -0.03, "0": 0.81}, "formation_energy_with_fermi_level_in_mid_gap_eV": 0.39, "growth_for_these_energies": {"favours_the_defect": "most", "chemical_potentials_from_elements_at_0_K_eV": {"Na": -1.67}, "in_equilibrium_with": ["solid Bi₈Te₇ from the Materials Project", "solid NaBiTe₂ from the Materials Project"]}}, "bader_charges": {"method": "Bader's partition of r²SCAN+rVV10's density in our DFT code, on VASP's structures and spins, in units of e. They are usually much smaller than formal charges.", "by_the_cell's_charge": {"+1": {"guest": 0.82, "nearest_neighbours": [{"element": "Bi", "count": 2, "mean_charge": 0.73, "in_the_perfect_crystal": 0.74}, {"element": "Te", "count": 6, "mean_charge": -0.53, "in_the_perfect_crystal": -0.42}]}}}, "second_code": {"method": "Our DFT code repeated the stable states in r²SCAN+rVV10 as single points on VASP's structures and spins, with its own PAW files and its own energies of the elements. It then searched each for a lower electronic state, with the spin free and the atoms held. The structures, the band edges, any change in a larger supercell and any hydrogen-like estimate are taken from the first calculation, so those aren't checked.", "formation_energy_from_the_elements_in_mid_gap": {"VASP_eV": -1.28, "dft_eV": -1.27, "difference_as_percent": 0.4}, "search_by_charge": {"+1": "It found no state more than 0.05 eV lower."}}}, "HSE06": {"method": {"name": "HSE06 supercell at one k-point, with the atoms relaxed from where r²SCAN+rVV10 left them after a search in PBEsol, and corrected for its size, with r²SCAN+rVV10's changes of energy in a larger supercell of 95 atoms at four k-points", "program": "Our DFT code, after the semilocal runs in VASP 6.6.1, with our own scripts for the search, the relaxations and the size correction", "known_error": "As it's run here, against 9 measured levels of interstitials (all in Si or Ge), this method was 0.13 eV off on average, or 12% of the gap (28% at worst), where guessing mid-gap is 26% off. Any that it didn't find in the gap (2) count as at its edge. That missed our pass mark, since it lacked over a fifth of the levels. It gave no value for 1 more. For impurities of all sorts it missed our pass mark in Ge, since it lacked over a fifth of the levels and it often mistook the change from one guest to another: 30 levels were 24% of the gap off on average, and mostly too high. The tests of the method as it's run here weren't blind: the calculation, and our rules for which values count, were refined after results on those cases had been seen, though nothing was fitted to them."}, "values": {"host_band_gap_eV": 0.86, "stable_charges": [1, 0], "transition_levels": [{"charges": "+1/0", "rests_on": "a hydrogen-like model with r²SCAN's band mass", "above_valence_band_eV": 0.86, "below_conduction_band_eV": 0.0, "kind": "shallow donor"}]}}, "DD-RSH-CAM": {"method": {"name": "DD-RSH-CAM supercell at one k-point, with the atoms relaxed from where r²SCAN+rVV10 left them after a search in PBEsol, and corrected for its size, with r²SCAN+rVV10's changes of energy in a larger supercell of 95 atoms at four k-points", "program": "Our DFT code, after the semilocal runs in VASP 6.6.1, with our own scripts for the search, the relaxations and the size correction", "known_error": "As it's run here, against 9 measured levels of interstitials (all in Si or Ge), this method was 0.23 eV off on average, or 20% of the gap (54% at worst), and mostly too high, where guessing mid-gap is 26% off. Any that it didn't find in the gap (2) count as at its edge. That missed our pass mark, since it lacked over a fifth of the levels. It gave no value for 1 more. For impurities of all sorts it missed our pass mark in Ge, since it lacked over a fifth of the levels and it often mistook the change from one guest to another: 30 levels were 23% of the gap off on average, and mostly too high. The tests of the method as it's run here weren't blind: the calculation, and our rules for which values count, were refined after results on those cases had been seen, though nothing was fitted to them."}, "values": {"host_band_gap_eV": 0.7, "stable_charges": [1, 0], "transition_levels": [{"charges": "+1/0", "rests_on": "a hydrogen-like model with r²SCAN's band mass", "above_valence_band_eV": 0.7, "below_conduction_band_eV": 0.0, "kind": "shallow donor"}]}}}, "agreement": "The functionals r²SCAN+rVV10, HSE06 and DD-RSH-CAM agree that this defect can turn positive (a donor level), and that it is stable at a charge of +1 and 0. A level counts here however deep it is, and needn't dope the crystal. The one level that can be compared is (+1/0): r²SCAN+rVV10, HSE06 and DD-RSH-CAM make it shallow by the same hydrogen-like model, and differ by under 1% of the gap. These results aren't independent: the hybrids start from r²SCAN+rVV10's structures and spins, or from each other's, and try no other charge, and r²SCAN+rVV10 takes HSE06's band edges.", "formation_energy_from_the_elements_in_mid_gap": {"about": "The guest comes from its element at 0 K, and any atom that it replaces returns to its own, so no compound limits their chemical potentials. The Fermi level is in the middle of HSE06's gap, and each method has its own lowest charge there. The elements have r²SCAN's structures and magnetic orders in each method, but for weak moments and moves worth under 0.05 eV, and any change that r²SCAN found in a larger supercell is added in each. Unless it's noted otherwise, the r²SCAN and rev-vdW-DF2 values are VASP's, shifted by our DFT code's difference from it on single points in r²SCAN. The HSE06 value comes from the same code and supercells as its levels, with no dispersion forces. The rev-vdW-DF2 value comes from single points in VASP on r²SCAN's structures and spins, at each charge within 0.5 eV of the lowest in r²SCAN. HSE06's and rev-vdW-DF2's formation energies haven't been checked against measurements.", "r²SCAN+rVV10": {"program": "VASP, shifted towards our DFT code", "charge": 1, "energy_eV": -1.27}, "HSE06": {"program": "our DFT code", "charge": 1, "energy_eV": -1.12, "by_charge_with_fermi_level_at_valence_band_top_eV": {"+1": -1.56}}, "rev-vdW-DF2": {"program": "VASP, shifted towards our DFT code", "charge": 1, "energy_eV": -0.94}, "agreement": {"on_the_sign": "they agree", "spread_eV": 0.33, "spread_as_percent_of_the_mean_size": 30}}, "explaining_quantities": {"about": "These are for the first supercell, and the charges that came out stable, except those whose energy is only an estimate. Each functional relaxes from the last one's structure, and stops once it's predicted to gain under 8 meV more (16 in r²SCAN, after its first step), so distances may be a few hundredths of an Å off its own minimum, or still the last one's. One k-point can split bonds that should be equal, by as much as 6% for a soft centre in a narrow gap, and so a splitting of that size doesn't show a real distortion. A guest's move off its site may be false too. Orbitals are Kohn–Sham ones at the supercell's one k-point, which misses the band edges, and count from that functional's own valence-band top with no correction for the cell's charge, so they aren't transition levels. The nearest atoms needn't all be bonded.", "host_band_edges_on_r²SCAN+rVV10's_structure_with_the_mean_potentials_aligned": {"r²SCAN+rVV10": {"valence_band_top_eV": 0.0, "conduction_band_bottom_eV": 0.66}, "HSE06": {"valence_band_top_eV": -0.18, "conduction_band_bottom_eV": 0.66}}, "host_static_permittivity_in_r²SCAN_principal_values": [23.5, 102.9, 102.9], "r²SCAN+rVV10": {"moments_and_shares": "within VASP's atomic spheres", "by_charge": {"+1": {"no_atom_moved_in_this_functional": true, "nearest_atoms_Å": {"Te": [3.02, 3.03, 3.03, 3.04, 3.06, 3.07], "Bi": [3.35, 3.36]}, "largest_move_of_a_host_atom_Å": 0.19, "the_cell's_moment_μB": 0, "highest_filled_orbital": {"eV": -0.32, "percent_on_the_guest": 0}, "lowest_empty_orbital": {"eV": 1.14, "percent_on_the_guest": 0}}}}, "HSE06": {"moments_and_shares": "Hirshfeld's and Voronoi's, in our DFT code", "by_charge": {"+1": {"nearest_atoms_Å": {"Te": [3.02, 3.02, 3.03, 3.04, 3.06, 3.06], "Bi": [3.38, 3.38]}, "largest_move_of_a_host_atom_Å": 0.2, "the_cell's_moment_μB": 0, "highest_filled_orbital": {"eV": -0.3, "percent_on_the_guest": 0}, "lowest_empty_orbital": {"eV": 1.43, "percent_on_the_guest": 1}}}}, "DD-RSH-CAM": {"moments_and_shares": "Hirshfeld's and Voronoi's, in our DFT code", "by_charge": {"+1": {"no_atom_moved_in_this_functional": true, "nearest_atoms_Å": {"Te": [3.02, 3.03, 3.03, 3.04, 3.06, 3.07], "Bi": [3.35, 3.36]}, "largest_move_of_a_host_atom_Å": 0.19, "the_cell's_moment_μB": 0, "highest_filled_orbital": {"eV": -0.33, "percent_on_the_guest": 0}, "lowest_empty_orbital": {"eV": 1.24, "percent_on_the_guest": 1}}}}}, "structure": {"host": {"relaxed_in": "r²SCAN+rVV10", "relaxed_by": "our DFT code", "cell": {"a": 4.395, "c": 31.38}, "sites": [["Bi", "6c", 0, 0, 0.3984], ["Te", "3a", 0, 0, 0], ["Te", "6c", 0, 0, 0.2137]], "starting_structure": "a measured one from the Crystallography Open Database"}, "defect_in_r²SCAN+rVV10": {"supercell_vectors_Å": [[-10.987, 3.806, 0.0], [-2.197, 6.344, -10.46], [-2.197, -8.881, -10.46]], "the_16_nearest_atoms_from_the_guest_by_charge_Å": {"+1": [["Te", -0.01, 2.57, -1.58], ["Te", 0.01, -2.59, 1.56], ["Te", -2.23, 1.35, 1.54], ["Te", 2.23, -1.37, -1.55], ["Te", 2.31, 1.32, 1.51], ["Te", -2.3, -1.34, -1.51], ["Bi", 0.02, 0.0, 3.35], ["Bi", -0.02, -0.03, -3.36], ["Te", 4.4, 2.47, -1.41], ["Te", -4.39, -2.5, 1.4], ["Te", -4.41, 2.49, -1.43], ["Te", 4.42, -2.51, 1.42], ["Te", 0.05, 5.11, 1.4], ["Te", -0.04, -5.14, -1.41], ["Bi", -4.42, -0.01, 3.17], ["Bi", 4.42, -0.02, -3.17]]}}}, "notes": {"on all the methods": ["Charges from +1 to −1 were calculated, in a supercell of 50 atoms whose images lie 11.6 Å apart. There, at one mean-value k-point, away from Γ, VASP relaxed 37 defect structures with PBEsol, and then, with r²SCAN+rVV10, the best at each charge that the defect held. A relaxation stops, often at its first step in the second functional, once it is predicted to gain under 4 meV more in the first or 8 meV in the second (16 after its first step), and that gain is counted. One that runs out of steps may have up to 50 meV left. The size correction (after Kumagai and Oba) uses a static permittivity of 23 to 103 by axis. Of the structures in PBEsol, 24 began from random places, at a charge of +1. An earlier best structure at each such charge was also relaxed further in PBEsol, towards a tolerance of 0.2 meV. Where PBEsol left other forms near the best there, the lowest few were relaxed in r²SCAN+rVV10 too. Last, one in PBEsol began from the best structure of a nearby charge. That stage found no clearly lower state that is counted.", "Only its likeliest places and some random ones were calculated, so a lower one may have been missed.", "A guest that takes a host atom's site, and leaves that atom between the others, can count as this defect too, but the search often misses such forms. The values aren't compared with those of the two as separate defects, which may cost less.", "Only the nearest neighbours are listed, so longer bonds may be left out.", "Every value leaves out spin–orbit coupling, which in r²SCAN+rVV10 narrows the host's gap by 0.60 eV (88%).", "The host was relaxed with its symmetry kept. On a coarser k-mesh that both codes took, VASP's gap with the supercell's PAW files differs from our DFT code's in HSE06 by −0.060 eV (−7.1%), and in DD-RSH-CAM by −0.023 eV (−3.4%). The conduction-band bottom is set by our DFT code's gap, so depths below it from VASP's cells would change by as much against VASP's own.", "DD-RSH-CAM's share of exact exchange comes from the electronic permittivity in r²SCAN, and wasn't made self-consistent. Fitted to the screening in the random-phase approximation on r²SCAN's bands, its inverse range is 1.16 Å⁻¹.", "Spin–orbit coupling closes the host's gap in r²SCAN, or nearly does, and may invert its bands, so that gap's change may understate how far the edges move.", "The search can still miss a lower structure. In 91 settled defects of a random sample, twelve further random starting structures at each charge that they held lowered the least energy at some Fermi level by over 0.1 eV in 11, in r²SCAN's first supercell. The median of those falls was 0.4 eV (17% of the gap), and the largest 1.9 eV. Counting unstable charges too, 27 of 424 states fell by over 0.1 eV. This record's search had one more round than was tested there, and how often that still misses a structure wasn't measured.", "To scale any error here, 0.1 eV is 12% of this crystal's gap in HSE06. The tests and other runs of ours that the methods' notes cite mostly used earlier builds of the programs."], "on r²SCAN+rVV10": ["Aligned by the mean electrostatic potential, HSE06's valence-band top lies 0.18 eV below r²SCAN+rVV10's, and its conduction-band bottom level with r²SCAN+rVV10's, whose gap is 0.66 eV with the supercell's settings. Unless it is said below, a deep level stays put while those edges move, so its depth changes by that edge's shift.", "With r²SCAN+rVV10, VASP also relaxed the states that are stable or nearly so in a larger supercell, of 95 atoms whose images lie 15.2 Å apart, and corrected them likewise. That changed their energies by −0.06 eV at +1. In that cell they and the perfect crystal were last relaxed with four k-points in place of one, which by itself changed their energies by up to 0.03 eV. The results include those changes, while the structures are the first cell's. Any other charge takes the change of the nearest one that was repeated. Counting from the valence-band top, the first cell alone gave (+1/0) shallow, under 0.01 eV from the conduction-band bottom by a hydrogen-like model.", "The level (+1/0) is shallow: no deeper state of its electron was found by a search that began in PBEsol, and a hydrogen-like model with a calculated band mass of 0.18 free-electron masses binds it by under 0.01 eV.", "At a charge of +1, it has 6 Te at 3.02 to 3.07 Å and 2 Bi at 3.36 Å.", "From its element at 0 K, whatever else that would form, it costs 1.67 eV less.", "With the Fermi level at the valence-band top, the formation energy is 3.19 eV at a charge of −1. By these runs that charge is never stable, and in a larger cell the defect may not keep it.", "With the Fermi level less than 0.03 eV above the valence-band top its energy is below zero, so it would form until it had pushed the Fermi level back.", "The chemical potentials rest on energies at 0 K in r²SCAN+rVV10, by our DFT code, of the elements, the host and any competing phases, each relaxed within its symmetry and searched for lower magnetic states in small cells. Those phases were picked from lists of known and predicted crystals by earlier calculations and learned potentials' estimates, so one may have been missed. Unmeasured cells that seem to be only the host with a little of the guest weren't counted.", "The potentials depend on a compound of which our lists have no measured structure. If it isn't really so stable, the defect would usually cost less."], "on HSE06": ["Our DFT code then relaxed the perfect cell and three of the defect's structures in HSE06, on the same lattice but without dispersion forces. The perfect cell's atoms moved by up to 0.03 Å, which gained 0.03 eV, and the defect's structures were given the same moves beforehand. The valence-band top and the gap of 0.86 eV are HSE06's by our DFT code for the crystal's own cell, whose atoms were relaxed likewise, but on a k-mesh and with its symmetry kept. That widened the gap by 0.02 eV.", "At each structure's end our DFT code searched for a lower electronic state, with the net spin free. The atoms were held in that search, so it can miss a state that is lower only once they have moved. For the states that count it found none more than 0.03 eV lower.", "With r²SCAN+rVV10, VASP also relaxed the states that are stable or nearly so in a larger supercell, of 95 atoms whose images lie 15.2 Å apart, and corrected them likewise. That changed their energies by −0.06 eV at +1. In that cell they and the perfect crystal were last relaxed with four k-points in place of one, which by itself changed their energies by up to 0.03 eV. HSE06 wasn't run in that cell, and its energies at those charges are given the same changes. Any other charge takes the change of the nearest one that was repeated.", "As the Fermi level rises through the gap, the defect's charge goes from +1 to 0. (+1/0) is shallow: no deeper state of its electron was found, and a hydrogen-like model with a calculated band mass of 0.18 free-electron masses binds it by under 0.01 eV. No negative state was found to be stable in the gap.", "Counting from the valence-band top, the study from r²SCAN+rVV10's energies, in HSE06's gap of 0.84 eV on r²SCAN's structure, has (+1/0) shallow, under 0.01 eV from the conduction-band bottom by a hydrogen-like model.", "At a charge of +1, it has 6 Te at 3.02 to 3.06 Å and 2 Bi at 3.38 Å.", "In HSE06 some of the charge is in a band at a charge of 0, so that state is left out.", "The defect's own relaxation in HSE06 gained 0.01 eV at +1 and 0.02 eV at −1.", "These further numbers aren't settled. A state at a charge of 0 isn't counted, since some of the charge is in a band. If it is counted, then by HSE06's own states, at +1, 0 and −1, (+1/0) lies 0.46 eV inside the conduction band. The energy of so spread an electron depends on the cell. At its one k-point, the perfect crystal's lowest empty level lies 0.58 eV above the conduction-band bottom, and the electron gains up to 0.07 eV by exchange with itself.", "A shallow level's depth isn't the hybrid's own, since the model takes the mass and permittivity that the study in r²SCAN used."], "on DD-RSH-CAM": ["Our DFT code then relaxed the perfect cell and three of the defect's structures in DD-RSH-CAM, on the same lattice but without dispersion forces. The perfect cell's atoms hardly moved. The valence-band top and the gap of 0.70 eV are DD-RSH-CAM's by our DFT code for the crystal's own cell, whose atoms were relaxed likewise, but on a k-mesh and with its symmetry kept. That hardly changed the gap. DD-RSH-CAM's share of exact exchange falls from 100% at short range to 4% at long range, which is the inverse of the crystal's electronic permittivity, and is half way between at 0.4 Å.", "At each structure's end our DFT code searched for a lower electronic state, with the net spin free. The atoms were held in that search, so it can miss a state that is lower only once they have moved. For the states that count it found none more than 0.03 eV lower.", "With r²SCAN+rVV10, VASP also relaxed the states that are stable or nearly so in a larger supercell, of 95 atoms whose images lie 15.2 Å apart, and corrected them likewise. That changed their energies by −0.06 eV at +1. In that cell they and the perfect crystal were last relaxed with four k-points in place of one, which by itself changed their energies by up to 0.03 eV. DD-RSH-CAM wasn't run in that cell, and its energies at those charges are given the same changes. Any other charge takes the change of the nearest one that was repeated.", "As the Fermi level rises through the gap, the defect's charge goes from +1 to 0. (+1/0) is shallow: no deeper state of its electron was found, and a hydrogen-like model with a calculated band mass of 0.18 free-electron masses binds it by under 0.01 eV. No negative state was found to be stable in the gap.", "Counting from the valence-band top, the study from r²SCAN+rVV10's energies, in HSE06's gap of 0.8 eV, has (+1/0) shallow, under 0.01 eV from the conduction-band bottom by a hydrogen-like model.", "At a charge of +1, it has 6 Te at 3.02 to 3.07 Å and 2 Bi at 3.36 Å.", "In DD-RSH-CAM some of the charge is in a band at a charge of 0, so that state is left out.", "The defect's own relaxation in DD-RSH-CAM gained 0.00 eV at +1 and 0.01 eV at −1.", "These further numbers aren't settled. A state at a charge of 0 isn't counted, since some of the charge is in a band. If it is counted, then by DD-RSH-CAM's own states, at +1, 0 and −1, (+1/0) lies 0.45 eV inside the conduction band. The energy of so spread an electron depends on the cell. At its one k-point, the perfect crystal's lowest empty level lies 0.57 eV above the conduction-band bottom, and the electron gains up to 0.07 eV by exchange with itself.", "A shallow level's depth isn't the hybrid's own, since the model takes the mass and permittivity that the study in r²SCAN used."]}, "run_times": ["HSE06 single point, with a search for lower states, in our DFT code (50 atoms): 454 s on 8 vCPUs (Intel Xeon).", "HSE06 relaxation, with a search for lower states, in our DFT code, 4 runs (50 to 51 atoms): 214 to 491 s each on 8 vCPUs (AMD EPYC, Intel Xeon).", "HSE06 band edges of the host in our DFT code, 2 runs (5 atoms): 8 to 13 s each on 16 vCPUs (AMD EPYC, Intel Xeon).", "HSE06 relaxation of the host's own cell in our DFT code (5 atoms): 56 s on 8 vCPUs (Intel Xeon).", "DD-RSH-CAM single point, with a search for lower states, in our DFT code (50 atoms): 578 s on 8 vCPUs (Intel Xeon).", "DD-RSH-CAM relaxation, with a search for lower states, in our DFT code, 4 runs (50 to 51 atoms): 166 to 1,106 s each on 8 vCPUs (Intel Xeon).", "DD-RSH-CAM band edges of the host in our DFT code (5 atoms): 8 s on 16 vCPUs (AMD EPYC).", "DD-RSH-CAM relaxation of the host's own cell in our DFT code (5 atoms): 15 s on 8 vCPUs (AMD EPYC).", "HSE06 single point of a reference in our DFT code (1 atoms): 14 s on 8 vCPUs (AMD EPYC).", "r²SCAN+rVV10 single point, with a search for lower states, in our DFT code, 2 runs (50 to 51 atoms): 47 to 136 s each on 8 vCPUs (AMD EPYC, Intel Xeon).", "r²SCAN+rVV10 single point of a reference in our DFT code (1 atoms): 8 s on 8 vCPUs (Intel Xeon)."]}